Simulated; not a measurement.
{"formula": "MnInGaF6", "space_group": "P312", "property": "infrared spectrum", "method": {"name": "r²SCAN+U (U = 1.7 eV on Mn), from the harmonic vibrations at Γ and the Born charges, with those charges from Berry phases, and with the electronic permittivity in HSE06", "program": "dft", "known_error": "In our tests of r²SCAN on 200 measured infrared and Raman lines of 41 crystals, half of the frequencies were within 1.6% and nine in ten within 7%, soft ones worst, but no intensity was compared with a measurement; none of those tests was on a magnet."}, "notes": ["In our tests HSE06's electronic permittivity was 5% below the measured one in MnO, and 7 to 25% below PBEsol+U's in four oxides.", "By symmetry, the optical modes are 3A1, seen in Raman spectra alone; 5A2, seen in infrared spectra alone; and 8E, seen in both Raman and infrared spectra.", "Only a few kinds of bond are examined in naming a mode's motion, so it may also stretch others.", "The lines are at their harmonic, transverse frequencies. Stability away from Γ wasn't calculated. Intensities are areas, averaged over directions and for a mole of the formula as it's written. A relative one has the largest as 100, and is null where symmetry forbids the line. Brackets give the direction of the field that is absorbed. Only the main shares of the kinetic energy are given.", "The remaining notes are on the crystal's structure and ground state.", "In our tests on five chlorides and bromides, the gap in r²SCAN with a U was up to 1.5 eV too narrow. We have tested no fluoride, whose gap may be several eV too narrow.", "r²SCAN+U can choose the wrong magnetic order, or give one to a crystal that really has none."], "caution": "The crystal's structure or ground state is in some doubt; see the notes after the results.", "values": {"infrared_active_lines": 13, "strongest_line_cm-1": 352, "its_intensity_km_per_mol": 726, "total_intensity_km_per_mol": 2260, "highest_polar_longitudinal_frequency_cm-1": 514, "lines": [{"frequency_cm-1": 53, "symmetry": "E (⊥ c)", "relative_intensity": 11, "raman_active": true, "kinetic_energy": "In 67%, F 18%"}, {"frequency_cm-1": 54, "symmetry": "A2 (∥ c)", "relative_intensity": 14, "raman_active": false, "kinetic_energy": "In 62%, F 28%"}, {"frequency_cm-1": 93, "symmetry": "A2 (∥ c)", "relative_intensity": 1, "raman_active": false, "kinetic_energy": "F 46%, Mn 42%"}, {"frequency_cm-1": 109, "symmetry": "E (⊥ c)", "relative_intensity": 0, "raman_active": true, "kinetic_energy": "F 97%"}, {"frequency_cm-1": 153, "symmetry": "A2 (∥ c)", "relative_intensity": 3, "raman_active": false, "kinetic_energy": "F 56%, Ga 23%, Mn 21%"}, {"frequency_cm-1": 177, "symmetry": "A1", "relative_intensity": null, "raman_active": true, "kinetic_energy": "F 100%"}, {"frequency_cm-1": 197, "symmetry": "E (⊥ c)", "relative_intensity": 17, "raman_active": true, "kinetic_energy": "F 85%"}, {"frequency_cm-1": 245, "symmetry": "E (⊥ c)", "relative_intensity": 24, "raman_active": true, "kinetic_energy": "F 53%, Mn 39%"}, {"frequency_cm-1": 273, "symmetry": "E (⊥ c)", "relative_intensity": 16, "raman_active": true, "kinetic_energy": "F 58%, Ga 34%"}, {"frequency_cm-1": 333, "symmetry": "E (⊥ c)", "relative_intensity": 0, "raman_active": true, "kinetic_energy": "F 99%", "motion": "stretches Ga–F"}, {"frequency_cm-1": 346, "symmetry": "A2 (∥ c)", "relative_intensity": 43, "raman_active": false, "kinetic_energy": "F 65%, Mn 20%"}, {"frequency_cm-1": 352, "symmetry": "E (⊥ c)", "relative_intensity": 100, "raman_active": true, "kinetic_energy": "F 79%"}, {"frequency_cm-1": 404, "symmetry": "A1", "relative_intensity": null, "raman_active": true, "kinetic_energy": "F 100%"}, {"frequency_cm-1": 443, "symmetry": "A2 (∥ c)", "relative_intensity": 40, "raman_active": false, "kinetic_energy": "F 73%, Ga 26%", "motion": "stretches Ga–F"}, {"frequency_cm-1": 469, "symmetry": "E (⊥ c)", "relative_intensity": 41, "raman_active": true, "kinetic_energy": "F 78%, Ga 20%", "motion": "stretches Ga–F"}, {"frequency_cm-1": 508, "symmetry": "A1", "relative_intensity": null, "raman_active": true, "kinetic_energy": "F 100%", "motion": "stretches Ga–F"}]}, "structure": {"cell": {"a": 5.434, "c": 5.819}, "sites": [["Mn", "1a", 0, 0, 0], ["In", "1d", "1/3", "2/3", 0.5], ["Ga", "1e", "2/3", "1/3", 0], ["F", "6l", 0.3639, 0.0594, 0.8158]], "relaxed_in": "r²SCAN+U (U = 1.7 eV on Mn)", "starting_structure": "a calculated one from the Alexandria database"}, "ground_state": {"method": "r²SCAN+U", "program": "dft", "energy_above_hull_meV_per_atom": 32, "magnetic_order": "ferromagnetic", "kind_of_order_is_decided_in_this_method": false}, "notes_on_the_results": {"notes": ["The Born charges, as means over directions and each element's atoms, are 2.33 for Mn, 1.74 for In, 3.10 for Ga and −1.20 for F. A line's dipole needn't follow from the mean Born charges, since their principal values run from 1.51 to 2.21 for In and from −1.69 to −0.66 for F.", "The remaining notes are on the crystal's structure and ground state.", "The magnetic order is undecided, since the lowest states are too close to rank with confidence.", "The gap depends on the order: in r²SCAN+U and on the same k-points, another state, with opposed spins and no net moment, has a gap that is 0.21 eV wider."]}, "run_times": {"this_property": ["r²SCAN+U finite-difference Γ-point phonons with their ground state (9 atoms, 81 k-points, spin-polarised): 56 s on 16 vCPUs (AMD EPYC).", "r²SCAN+U single point with Berry-phase polarisation, 10 runs (9 atoms, 100 k-points, spin-polarised): 16 to 31 s each on 4 vCPUs (AMD EPYC), summing to 4.8 min.", "HSE06 single point (9 atoms, 3×3×3 k-mesh, spin-polarised): 16 s on 16 vCPUs (AMD EPYC).", "HSE06 DFPT permittivity and Born charges with their ground state (9 atoms, 3×3×3 k-mesh, further k-points of its own for the field's response, spin-polarised): 95 s on 16 vCPUs (AMD EPYC).", "Together these used 64 vCPU-minutes."]}}